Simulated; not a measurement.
{"formula": "HfZr2Fe", "space_group": "C2/m", "property": "orbital make-up of the electronic states", "method": {"name": "r²SCAN, with Löwdin's projections of the states", "program": "our DFT code", "known_error": "In our tests on 61 crystals, our DFT code and VASP agreed within 0.05 eV on a centre and 1 point on a share nine times in ten, but another choice of orbitals often changes a share by 10 to 60% of itself, and typically moves a centre by 0.1 eV, or by 0.3 for an early metal's d and 0.7 for a metal's p."}, "notes": ["Our DFT code projects the states on free atoms' orbitals, made orthogonal by Löwdin's method, and our own script averages over energy, so counts and shares are approximate.", "A shell's centre is the mean energy of the middle 80% of its filled states, over all its element's atoms, and its marks are the means around their 10% and 90% points. Its count includes its share of the bonds, so a formally empty shell has one too.", "Energies are from the Fermi level, and states are counted down to −12 eV, or −17 for Hf 5d and Zr 4d. A shell may have gaps between its marks, so its centre is a mean and needn't be a level. Weight in a distant band can pull a mark far out, and the centre too.", "Densities of states are of both spins, and are converged to about 5%, except beside narrow peaks and in dips. Those at the Fermi level are averaged over about 0.1 eV, so beside a steep edge they take in its tail.", "The rest of the states lies in shells that aren't named, such as most elements' outer s, or in no orbital, as between the atoms. Most metals' empty p shells aren't projected on, so their neighbours' counts and shares take in part of that weight.", "These states are calculated without spin–orbit coupling, which would split Hf 5d.", "The remaining notes are on the crystal's structure and ground state.", "r²SCAN puts the magnetic metals Cr, Fe and Co too low in energy beside many of their compounds, so one that has been made can seem unstable, most of all where that element is among its competing phases.", "r²SCAN can give a metal moments that are too large, or that the real one lacks, and can choose the wrong order."], "caution": "The crystal's structure or ground state is in some doubt; see the notes after the results.", "structure": {"cell": {"a": 10.938, "b": 3.274, "c": 8.886, "beta": 91.83}, "sites": [["Hf", "4i", 0.0726, 0, 0.2587], ["Zr", "4i", 0.3614, 0, 0.4369], ["Zr", "4i", 0.3676, 0, 0.0529], ["Fe", "4i", 0.2366, 0, 0.7628]], "relaxed_in": "r²SCAN", "starting_structure": "a calculated one from the Alexandria database"}, "values": {"filled_shells": {"Hf 5d": {"electrons_per_atom": 3.0, "centre_eV": -1.61, "lower_mark_eV": -3.2, "upper_mark_eV": -0.3}, "Zr 4d": {"electrons_per_atom": 3.2, "centre_eV": -1.67, "lower_mark_eV": -3.3, "upper_mark_eV": -0.4}, "Fe 3d": {"electrons_per_atom": 6.9, "centre_eV": -1.96, "lower_mark_eV": -3.1, "upper_mark_eV": -0.7}}, "states_at_the_fermi_level_per_eV_per_atom": 0.89, "mean_states_per_eV_per_atom_in_ranges_from_the_fermi_level": {"−1.5 to 0 eV": 1.24, "−0.3 to 0 eV": 0.9, "0 to 0.3 eV": 1.03, "0 to 1.5 eV": 0.99}, "shares_at_the_fermi_level_percent": {"Zr 4d": 44, "Hf 5d": 23, "Fe 3d": 16, "the rest": 16}, "states_at_the_fermi_level_per_eV_per_atom_of_its_element": {"Hf 5d": 0.83, "Zr 4d": 0.79, "Fe 3d": 0.58}}, "ground_state": {"method": "r²SCAN", "program": "our DFT code", "energy_above_hull_meV_per_atom": 111, "magnetic_order": "antiferromagnetic"}, "notes_on_the_results": {"notes": ["Within 1.5 eV of the Fermi level the density of states, per eV and atom and averaged over about 0.1 eV, is highest (1.67) at −0.85 eV. Within 1.5 eV of the Fermi level it is lowest (0.79) at +1.10 eV.", "The remaining notes are on the crystal's structure and ground state.", "The crystal's relaxation began in space group Cmcm with 8 atoms in the primitive cell, and didn't keep that symmetry.", "Against the structure on which the magnetic orders were first compared, the lowest one's relaxation strains the crystal by up to 1.7% and shifts atoms by up to 0.12 Å."]}, "run_times": {"this_property": ["Our DFT code, r²SCAN single point with density of states (16 atoms, 11×11×11 k-mesh, 21×21×21 k-mesh for the density of states, spin-polarised): 25 min on 16 vCPUs (AMD EPYC)."]}}